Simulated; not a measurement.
{"formula": "Ba2In5P5", "space_group": "Pnma", "property": "band gap under pressure", "method": {"name": "r²SCAN+rVV10, from cells of slightly less and more volume with the shape and atoms relaxed, at 0 K", "program": "dft", "known_error": "In our tests of r²SCAN on nine mostly stiff crystals without moments, the gap's dE/d ln V was on average 1.0 eV from the measured one and its dE/dP 7 meV per GPa, though a soft crystal's error per GPa can be many times that."}, "caution": "Some of these results are doubtful; see the notes after them.", "structure": {"cell": {"a": 17.316, "b": 4.17, "c": 17.519}, "sites": [["Ba", "4c", 0.0196, 0.25, 0.1216], ["Ba", "4c", 0.0415, 0.25, 0.63], ["In", "4c", 0.1576, 0.25, 0.3102], ["In", "4c", 0.1717, 0.25, 0.9412], ["In", "4c", 0.2897, 0.25, 0.6258], ["In", "4c", 0.3134, 0.25, 0.2767], ["In", "4c", 0.3298, 0.25, 0.9725], ["P", "4c", 0.084, 0.25, 0.4412], ["P", "4c", 0.1046, 0.25, 0.8088], ["P", "4c", 0.3025, 0.25, 0.1249], ["P", "4c", 0.3849, 0.25, 0.5116], ["P", "4c", 0.3917, 0.25, 0.7353]], "relaxed_in": "r²SCAN+rVV10", "starting_structure": "a measured one from the Crystallography Open Database"}, "values": {"gap_slope_with_pressure_meV_per_GPa": -6.2, "gap_slope_with_log_volume_eV": 0.33, "least_direct_gap_slope_with_log_volume_eV": 0.33, "hydrostatic_bulk_modulus_GPa": 52.6}, "ground_state": {"method": "r²SCAN+rVV10", "program": "dft", "energy_above_hull_meV_per_atom": 0, "band_gap_eV": 0.59, "magnetic_order": "none"}, "notes_on_the_results": {"notes": ["With 2% less and more volume (steps of 0.02 in ln V), and the shape and atoms relaxed, the pressure changes by +1.10 and −1.00 GPa, which is a bulk modulus of 52.6 GPa. Each 1% of volume changes a by 0.41%, b by 0.27% and c by 0.32%.", "The r²SCAN+rVV10 gap changes by −9 meV when squeezed and by +4 meV when stretched, so dE/d ln V is 0.33 eV and dE/dP is −6.2 meV per GPa. The two sides differ, so that slope is rough.", "The gap stays direct, so the least direct gap has nearly the same slope.", "A slope of under 1 eV in the volume is within the method's error, so even its sign is unsure.", "The remaining notes are on the crystal's structure and ground state.", "At its size, the gap in r²SCAN+rVV10 is typically 20 to 40% too narrow, by our tests, and can be under half the real one."]}, "run_times": {"this_property": ["r²SCAN+rVV10 relaxation in a fixed cell, 6 runs (48 atoms, 40 k-points): from 52 s (3 steps) to 1.9 min (5 steps) on 16 vCPUs (AMD EPYC), summing to 7.7 min.", "r²SCAN+rVV10 single point with band energies, 3 runs (48 atoms, 24 k-points, bands at 18 k-points): 33 to 38 s each on 16 vCPUs (AMD EPYC), summing to 1.8 min.", "Together these used 2.5 vCPU-hours."]}}